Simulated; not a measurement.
{"formula": "Ca2(O2)Br3", "space_group": "C2/m", "property": "refractive index and optical absorption", "method": {"name": "r²SCAN+rVV10 by independent particles, moved to HSE06's gap, without excitons, local fields, phonons or spin–orbit coupling", "program": "dft", "known_error": "We have no test on magnets, and in our tests on 54 other crystals with direct gaps over 1.2 eV, it missed the refractive index measured below the gap by 3% on average."}, "notes": ["In a magnet one shift for all transitions is crude, and those within an ion's own shell, which colour many such crystals, are missing. Local fields, which are strong in a molecule or a molecular ion, would lower the index most along its bonds, and can halve the birefringence.", "The onsets share the error of HSE06's gap. We have no test on such magnets, and in our tests on 44 magnetic insulators of 3d metals HSE06 missed the measured gap by 0.7 eV on average.", "The remaining notes are on the crystal's structure and ground state.", "Where the moments lie on non-metals, the gap in r²SCAN+rVV10 can be far narrower than a hybrid functional's.", "r²SCAN+rVV10 can choose the wrong magnetic order, or give one to a crystal that really has none."], "values": {"refractive_index_at_long_wavelengths": 1.79, "electronic_permittivity": 3.2, "refractive_index_at_589_nm": 1.83, "refractive_index_at_589_nm_by_polarisation": {"at 9° from a": 1.78, "nearly perpendicular to the ab plane": 1.83, "along b": 1.88}, "birefringence_at_long_wavelengths": 0.087, "birefringence_at_589_nm": 0.103, "abbe_number": 24, "onset_of_direct_absorption_at_1_per_μm_eV": 3.25, "onset_above_band_gap_eV": 0.09, "onset_of_direct_absorption_at_10_per_μm_eV": 7.12, "direct_absorption_at_589_nm_per_μm": 0, "efficiency_of_an_ideal_solar_cell_0.5_μm_thick_by_direct_absorption_percent": 2.4}, "structure": {"cell": {"a": 12.901, "b": 4.291, "c": 5.929, "beta": 93.4}, "sites": [["Ca", "4i", 0.3739, 0, 0.7276], ["O", "4g", 0, 0.3437, 0], ["Br", "2c", 0, 0, 0.5], ["Br", "4i", 0.2758, 0, 0.2475]], "relaxed_in": "r²SCAN+rVV10", "starting_structure": "a calculated one from the Alexandria database"}, "ground_state": {"method": "r²SCAN+rVV10", "program": "dft", "energy_above_hull_meV_per_atom": 53, "magnetic_order": "antiferromagnetic"}, "notes_on_the_results": {"notes": ["Every transition is moved up by 1.45 eV, which makes the least direct gap 3.25 eV, as in HSE06. The band gap in HSE06 is 3.16 eV, and without phonons nothing is absorbed between the two.", "The transition across r²SCAN+rVV10's least direct gap is forbidden or nearly so: its Kane energy 2|p|²/m is under 0.01 eV. No transition at that point up to 3.0 eV higher has a mean Kane energy of 1 eV.", "Some polarisation reaches 1 per μm at 3.25 eV, and at 3.85 eV all of them do, a spread of 0.61 eV. The first polarisation lies along b and the last along a, 90° apart.", "Up to 10 eV, the mean ε₂, smoothed by 0.1 eV, has peaks of 0.62 at 3.6 eV, 0.42 at 4.6 eV and 5.9 at 8.8 eV.", "Sunlight (AM1.5G) offers 1.2 mA/cm² above the band gap of 3.16 eV, of which a film 500 nm thick on a mirror, with no reflection at its front, absorbs 0.9 by direct transitions. With only the radiative loss of a perfect absorber with that gap, a film's efficiency would be 2.4%.", "The remaining notes are on the crystal's structure and ground state.", "The crystal's relaxation began in space group P-1 with 7 atoms in the primitive cell, and ended within 0.03 Å of the higher symmetry of space group C2/m."]}, "run_times": {"this_property": ["HSE06 single point with band energies (14 atoms, 30 k-points, bands at 8 k-points, spin-polarised): 52 s on 16 vCPUs (AMD EPYC).", "r²SCAN+rVV10 single point with independent-particle optics (14 atoms, 140 k-points, 70-point k-mesh for the optics, 134 bands, k·p interpolation between the k-points, spin-polarised): 56 s on 16 vCPUs (AMD EPYC).", "r²SCAN+rVV10 single point with independent-particle optics (14 atoms, 140 k-points, 1 k-point for the optics, 45 empty bands, spin-polarised): 34 s on 16 vCPUs (AMD EPYC).", "Together these used 38 vCPU-minutes."]}}